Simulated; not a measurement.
{"formula": "SrGeVO5", "space_group": "C2/c", "property": "infrared spectrum", "method": {"name": "r²SCAN+U (U = 1 eV on V), from the harmonic vibrations at Γ and the Born charges, with those charges from Berry phases, and with the electronic permittivity in HSE06", "program": "dft", "known_error": "In our tests of r²SCAN on 200 measured infrared and Raman lines of 41 crystals, half of the frequencies were within 1.6% and nine in ten within 7%, soft ones worst, but no intensity was compared with a measurement; none of those tests was on a magnet."}, "notes": ["In our tests HSE06's electronic permittivity was 5% below the measured one in MnO, and 7 to 25% below PBEsol+U's in four oxides.", "By symmetry, the optical modes are 9Ag + 12Bg, seen in Raman spectra alone; and 11Au + 13Bu, seen in infrared spectra alone.", "Only a few kinds of bond are examined in naming a mode's motion, so it may also stretch others.", "The lines are at their harmonic, transverse frequencies, and a negative one is imaginary. Stability away from Γ wasn't calculated. Intensities are areas, averaged over directions and for a mole of the formula as it's written. A relative one has the largest as 100, and is null where symmetry forbids the line. Brackets give the direction of the field that is absorbed. Only the main shares of the kinetic energy are given.", "The remaining notes are on the crystal's structure and ground state.", "r²SCAN+U can choose the wrong magnetic order, or give one to a crystal that really has none.", "A U can give moments to a compound with one d electron that really has none, as it does the metal SrVO₃, and VO₂, whose ions really pair."], "caution": "Some of these results are doubtful; see the notes after them.", "values": {"infrared_active_lines": 24, "strongest_line_cm-1": null, "as_calculated_for_the_unstable_structure": {"strongest_line_cm-1": null, "its_intensity_km_per_mol": null, "total_intensity_km_per_mol": 12143, "highest_polar_longitudinal_frequency_cm-1": 867, "lines": [{"frequency_cm-1": -262, "symmetry": "Bu (⊥ b)", "relative_intensity": 100, "raman_active": false, "kinetic_energy": "V 69%, O 28%", "motion": "stretches V–O"}, {"frequency_cm-1": 62, "symmetry": "Bg", "relative_intensity": null, "raman_active": true, "kinetic_energy": "Sr 81%"}, {"frequency_cm-1": 100, "symmetry": "Bu (⊥ b)", "relative_intensity": 2, "raman_active": false, "kinetic_energy": "Sr 61%, O 23%"}, {"frequency_cm-1": 115, "symmetry": "Bg", "relative_intensity": null, "raman_active": true, "kinetic_energy": "O 55%, Ge 37%"}, {"frequency_cm-1": 131, "symmetry": "Ag", "relative_intensity": null, "raman_active": true, "kinetic_energy": "Sr 60%, Ge 23%, O 17%"}, {"frequency_cm-1": 158, "symmetry": "Bg", "relative_intensity": null, "raman_active": true, "kinetic_energy": "Sr 64%, Ge 19%, O 17%"}, {"frequency_cm-1": 165, "symmetry": "Bu (⊥ b)", "relative_intensity": 1, "raman_active": false, "kinetic_energy": "Sr 56%, Ge 27%"}, {"frequency_cm-1": 168, "symmetry": "Au (∥ b)", "relative_intensity": 0, "raman_active": false, "kinetic_energy": "V 37%, Sr 32%, Ge 18%"}, {"frequency_cm-1": 195, "symmetry": "Bu (⊥ b)", "relative_intensity": 6, "raman_active": false, "kinetic_energy": "O 45%, V 35%"}, {"frequency_cm-1": 203, "symmetry": "Au (∥ b)", "relative_intensity": 0, "raman_active": false, "kinetic_energy": "O 61%, Sr 23%"}, {"frequency_cm-1": 215, "symmetry": "Ag", "relative_intensity": null, "raman_active": true, "kinetic_energy": "Ge 39%, Sr 37%, O 24%"}, {"frequency_cm-1": 215, "symmetry": "Bg", "relative_intensity": null, "raman_active": true, "kinetic_energy": "Ge 38%, Sr 32%, O 30%"}, {"frequency_cm-1": 242, "symmetry": "Bu (⊥ b)", "relative_intensity": 0, "raman_active": false, "kinetic_energy": "O 83%"}, {"frequency_cm-1": 246, "symmetry": "Bg", "relative_intensity": null, "raman_active": true, "kinetic_energy": "O 71%, Ge 18%"}, {"frequency_cm-1": 247, "symmetry": "Au (∥ b)", "relative_intensity": 14, "raman_active": false, "kinetic_energy": "O 66%, V 16%"}, {"frequency_cm-1": 254, "symmetry": "Ag", "relative_intensity": null, "raman_active": true, "kinetic_energy": "O 93%"}, {"frequency_cm-1": 293, "symmetry": "Bu (⊥ b)", "relative_intensity": 11, "raman_active": false, "kinetic_energy": "O 50%, V 37%", "motion": "stretches V–O"}, {"frequency_cm-1": 295, "symmetry": "Au (∥ b)", "relative_intensity": 0, "raman_active": false, "kinetic_energy": "O 63%, V 29%"}, {"frequency_cm-1": 297, "symmetry": "Bg", "relative_intensity": null, "raman_active": true, "kinetic_energy": "O 71%, Ge 27%"}, {"frequency_cm-1": 316, "symmetry": "Bu (⊥ b)", "relative_intensity": 16, "raman_active": false, "kinetic_energy": "O 56%, V 40%"}, {"frequency_cm-1": 319, "symmetry": "Bu (⊥ b)", "relative_intensity": 12, "raman_active": false, "kinetic_energy": "O 57%, V 22%, Ge 19%"}, {"frequency_cm-1": 334, "symmetry": "Bg", "relative_intensity": null, "raman_active": true, "kinetic_energy": "O 96%"}, {"frequency_cm-1": 334, "symmetry": "Ag", "relative_intensity": null, "raman_active": true, "kinetic_energy": "O 100%"}, {"frequency_cm-1": 346, "symmetry": "Bu (⊥ b)", "relative_intensity": 9, "raman_active": false, "kinetic_energy": "O 58%, V 21%, Ge 19%"}, {"frequency_cm-1": 346, "symmetry": "Au (∥ b)", "relative_intensity": 11, "raman_active": false, "kinetic_energy": "V 60%, O 34%"}, {"frequency_cm-1": 392, "symmetry": "Ag", "relative_intensity": null, "raman_active": true, "kinetic_energy": "O 87%"}, {"frequency_cm-1": 400, "symmetry": "Au (∥ b)", "relative_intensity": 0, "raman_active": false, "kinetic_energy": "O 69%, Ge 17%"}, {"frequency_cm-1": 405, "symmetry": "Au (∥ b)", "relative_intensity": 3, "raman_active": false, "kinetic_energy": "O 78%, V 20%"}, {"frequency_cm-1": 412, "symmetry": "Ag", "relative_intensity": null, "raman_active": true, "kinetic_energy": "O 97%"}, {"frequency_cm-1": 424, "symmetry": "Bu (⊥ b)", "relative_intensity": 12, "raman_active": false, "kinetic_energy": "O 89%", "motion": "stretches V–O"}, {"frequency_cm-1": 424, "symmetry": "Bg", "relative_intensity": null, "raman_active": true, "kinetic_energy": "O 88%"}, {"frequency_cm-1": 439, "symmetry": "Bg", "relative_intensity": null, "raman_active": true, "kinetic_energy": "O 89%"}, {"frequency_cm-1": 453, "symmetry": "Au (∥ b)", "relative_intensity": 4, "raman_active": false, "kinetic_energy": "O 80%, V 18%"}, {"frequency_cm-1": 468, "symmetry": "Bu (⊥ b)", "relative_intensity": 7, "raman_active": false, "kinetic_energy": "O 77%", "motion": "stretches V–O"}, {"frequency_cm-1": 484, "symmetry": "Ag", "relative_intensity": null, "raman_active": true, "kinetic_energy": "O 95%"}, {"frequency_cm-1": 553, "symmetry": "Au (∥ b)", "relative_intensity": 3, "raman_active": false, "kinetic_energy": "V 72%, O 27%", "motion": "stretches V–O"}, {"frequency_cm-1": 636, "symmetry": "Bg", "relative_intensity": null, "raman_active": true, "kinetic_energy": "O 89%", "motion": "stretches Ge–O and V–O"}, {"frequency_cm-1": 675, "symmetry": "Bu (⊥ b)", "relative_intensity": 20, "raman_active": false, "kinetic_energy": "O 85%, Ge 15%", "motion": "stretches Ge–O"}, {"frequency_cm-1": 702, "symmetry": "Au (∥ b)", "relative_intensity": 18, "raman_active": false, "kinetic_energy": "O 84%, Ge 15%", "motion": "stretches Ge–O"}, {"frequency_cm-1": 710, "symmetry": "Bg", "relative_intensity": null, "raman_active": true, "kinetic_energy": "O 86%", "motion": "stretches Ge–O"}, {"frequency_cm-1": 721, "symmetry": "Bu (⊥ b)", "relative_intensity": 7, "raman_active": false, "kinetic_energy": "O 85%", "motion": "stretches Ge–O"}, {"frequency_cm-1": 730, "symmetry": "Ag", "relative_intensity": null, "raman_active": true, "kinetic_energy": "O 87%", "motion": "stretches Ge–O"}, {"frequency_cm-1": 789, "symmetry": "Au (∥ b)", "relative_intensity": 0, "raman_active": false, "kinetic_energy": "O 98%", "motion": "stretches Ge–O and V–O"}, {"frequency_cm-1": 805, "symmetry": "Ag", "relative_intensity": null, "raman_active": true, "kinetic_energy": "O 100%", "motion": "stretches Ge–O and V–O"}, {"frequency_cm-1": 863, "symmetry": "Bg", "relative_intensity": null, "raman_active": true, "kinetic_energy": "O 95%", "motion": "stretches V–O"}]}}, "structure": {"cell": {"a": 6.762, "b": 9.075, "c": 7.069, "beta": 112.95}, "sites": [["Sr", "4e", 0, 0.3318, 0.25], ["Ge", "4e", 0, 0.6884, 0.25], ["V", "4a", 0, 0, 0], ["O", "4e", 0, 0.0521, 0.25], ["O", "8f", 0.1007, 0.2028, 0.6024], ["O", "8f", 0.194, 0.4319, 0.9171]], "relaxed_in": "r²SCAN+U (U = 1 eV on V)", "starting_structure": "a calculated one from the Alexandria database"}, "ground_state": {"method": "r²SCAN+U", "program": "dft", "energy_above_hull_meV_per_atom": 1, "magnetic_order": "antiferromagnetic"}, "notes_on_the_results": {"notes": ["The mode at 262i cm⁻¹ would give the strongest line if its frequency were real. No line or strength counts as a value, since the structure is unstable.", "The Born charges, as means over directions and each element's atoms, are 2.53 for Sr, 3.65 for Ge, 6.48 for V and −2.53 for O. A line's dipole needn't follow from the mean Born charges, since their principal values run from 4.09 to 10.21 for V and from −8.03 to −1.10 for O.", "An imaginary frequency means that in r²SCAN+U the crystal would distort along that vibration. Moving the atoms along the vibration at 262i cm⁻¹ would lower the space group to Cc."]}, "run_times": {"this_property": ["r²SCAN+U finite-difference Γ-point phonons with their ground state (32 atoms, 60 k-points, spin-polarised): 21 min on 16 vCPUs (AMD EPYC).", "r²SCAN+U single point with Berry-phase polarisation, 25 runs (32 atoms, 144 k-points, spin-polarised): 94 s to 4.8 min each on 16 vCPUs, summing to 78 min.", "HSE06 single point (32 atoms, 24 k-points, spin-polarised): 20 min on 16 vCPUs (Intel Xeon).", "HSE06 DFPT permittivity and Born charges with their ground state (32 atoms, 24 k-points, further k-points of its own for the field's response, spin-polarised): 22 min on 32 vCPUs (Intel Xeon).", "Together these used 43 vCPU-hours."]}}